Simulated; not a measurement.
{"formula": "MgZnO2", "space_group": "Pmc2_1", "property": "a calculation that gave no result", "of": {"calculation": "a search for hops in a learned potential", "settings": {"ion": "O", "by": "vacancy"}}, "method": {"name": "a search for hops in a learned potential, for the crystal as relaxed in r²SCAN", "program": "UPET 0.3.1, and the DFT code"}, "notes": ["The remaining notes are on the crystal's structure and ground state.", "The gap in r²SCAN is typically 20 to 30% too narrow, by our tests."], "structure": {"cell": {"a": 3.265, "b": 5.614, "c": 5.153}, "sites": [["Mg", "2a", 0, 0.1706, 0], ["Zn", "2b", 0.5, 0.3329, 0.5002], ["O", "2a", 0, 0.1638, 0.6163], ["O", "2b", 0.5, 0.3324, 0.1146]], "relaxed_in": "r²SCAN", "starting_structure": "an ordered model of a disordered alloy, made by putting other elements into a structure from the Materials Project or the Crystallography Open Database and relaxing it with the learned potential PET-OMat"}, "ground_state": {"method": "r²SCAN", "program": "dft", "energy_above_hull_meV_per_atom": 51, "magnetic_order": "none"}, "notes_on_the_results": {"notes": ["No barrier is given for O by vacancies, since the search in the learned potential failed to reach the saddle of a hop that may decide the barrier, and a second search, in PET-OMat, gave no sound path either. So DFT had no sound path to calculate. The search ran in the learned potential PET-MAD, in a supercell of 64 atoms that repeats every 10.0 Å, with the crystal's lattice held. The vacancy and its saddles were then relaxed again in a cell of 256 atoms (15.2 Å), whose energies are given. The potential has no notion of charge. The vacancy is lowest at O2. It is as low at O1. Energies are counted from the vacancy's lowest form. The vacancy's lowest hops are one from O1 to O1, of 3.26 Å along a, with its saddle at 1.57 eV (2.63 in the smaller cell); one from O2 to O1, of 3.23 Å along ⟨110⟩, at 1.77 eV (2.74 in the smaller cell); one from O2 to O1, of 3.19 Å, at 1.93 eV (2.85 in the smaller cell); one from O1 to O1, of 3.17 Å in the bc plane, at 1.94 eV (3.30 in the smaller cell); one from O2 to O1, of 3.27 Å along ⟨110⟩, at 2.17 eV (3.26 in the smaller cell). Of 12 candidate hops, 8 were followed to a saddle. As the potential relaxes them, without DFT, the hops that it followed to a saddle cross the crystal along a at 1.57 eV, which fails a check and may be far off. That figure doesn't count as a value. Halfway along, and roughly relaxed by the potential in the smaller cell, one hop whose saddle wasn't reached lies at 2.64 eV. The search broke down there, so that is no result. Its band had its highest image at 3.24 eV when given up, which is no result either. The search was then repeated with PET-OMat as the potential. As the potential relaxes them, without DFT, the hops that it followed to a saddle cross the crystal along a at 1.90 eV, which is at best an upper limit. That figure doesn't count as a value. Halfway along, and roughly relaxed by the potential in the smaller cell, one hop whose saddle wasn't reached lies at 2.55 eV. The search broke down there, so that is no result. Its band had its highest image at 3.19 eV when given up, which is no result either. Every barrier, place, length and energy here, but the perfect crystal's, comes from structures that the learned potential relaxed and DFT didn't. Fixed settings of the search for hops, unless a run says otherwise: BFGS relaxes the defect's forms to 0.015 eV/Å or for 150 steps, whichever comes first. A band starts with 5 to 9 images between its ends, and has springs of 1 eV/Å² and the improved tangent. FIRE moves it to 0.3 eV/Å or for 25 steps, and then, with its top image climbing and looser limits for the others, to 0.04 eV/Å or for 80 steps. A band that passes a resting place is split there. A top image that hasn't settled is then moved on its own, by BFGS. A hop is given up if its ends relax to other places, if over 0.12 eV/Å is left on its top image, or if an atom jumps over 2.2 Å between images. In a larger cell BFGS relaxes each form and saddle to 0.01 eV/Å or for 110 steps, with a saddle kept from moving along its band. Any band still running 120 minutes into the search is stopped, and so is any relaxation at 180 minutes. Within one search, any second potential only recalculates the energies, with no atom moved, and its figures aren't given here."]}, "run_times": {"this_calculation": ["The learned potential PET-MAD, relaxations and nudged elastic bands for a vacancy's hops (63 atoms, at least 8 paths, minima and saddles relaxed again with 255 atoms): 9.5 min on 16 vCPUs (Intel Xeon).", "The learned potential PET-OMat, relaxations and nudged elastic bands for a vacancy's hops (63 atoms, at least 8 paths, minima and saddles relaxed again with 255 atoms): 10 min on 16 vCPUs (AMD EPYC).", "Together these used 5.3 vCPU-hours."]}}